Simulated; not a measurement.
{"formula": "Rb3NdDy2S6", "space_group": "C2/m", "property": "effective masses", "method": {"name": "r²SCAN+rVV10 without spin–orbit coupling or phonons, as the bare bands' conductivity masses, averaged over each edge's carriers at 300 K", "program": "Our DFT code and BoltzTraP2 26.3.1", "known_error": "We have no test with 4f electrons in the core, and in our tests against HSE06 with spin–orbit coupling, r²SCAN's mean masses were 8% off for the electrons of 12 semiconductors and 13% off for the holes of nine, which were mostly too light."}, "notes": ["A carrier's mass is the harmonic mean over directions.", "The distance to the next band is the least at one k-point, among the states within 0.1 eV of the edge.", "Real 4f levels, which are left out, can lie within the gap, and then take the place of a band edge.", "Coordinates of k are in the reciprocal axes of the conventional cell.", "The remaining notes are on the crystal's structure and ground state.", "Nd and Dy are calculated as trivalent, with their 4f electrons held in the core, so those moments and levels are left out. Their PAW files are pslibrary's, regenerated with an added f projector that was set by agreement with VASP.", "The gap in r²SCAN+rVV10 is usually too narrow, but the 4f levels that are left out, above all Pr's and Tb's, can really lie inside a wide gap, and make the real one narrower still."], "structure": {"cell": {"a": 7.084, "b": 12.269, "c": 7.976, "beta": 107.23}, "sites": [["Rb", "2a", 0, 0, 0], ["Rb", "4g", 0, 0.335, 0], ["Nd", "2d", 0, 0.5, 0.5], ["Dy", "4h", 0, 0.1668, 0.5], ["S", "4i", 0.2229, 0, 0.6954], ["S", "8j", 0.2365, 0.3289, 0.6959]], "relaxed_in": "r²SCAN+rVV10", "starting_structure": "a calculated one from the Alexandria database"}, "values": {"electron_mass_mₑ": 0.55, "electron_masses_by_direction_mₑ": {"along b": 0.5, "along a": 0.5, "normal to the ab plane": 0.69}, "electron_density_of_states_mass_mₑ": 1.3, "effective_density_of_conduction_states_at_300_K_per_cm3": 3.9e+19, "conduction_bottom_at": "zone-boundary point k = (0, 1, 0)", "distance_to_the_next_conduction_band_eV": 0.39, "hole_mass_mₑ": 0.89, "hole_masses_by_direction_mₑ": {"along b": 0.64, "along a": 0.64, "normal to the ab plane": 4.2}, "hole_density_of_states_mass_mₑ": 1.8, "effective_density_of_valence_states_at_300_K_per_cm3": 5.9e+19, "valence_top_at": "Γ", "distance_to_the_next_valence_band_eV": 0.0}, "ground_state": {"method": "r²SCAN+rVV10", "program": "our DFT code", "energy_above_hull_meV_per_atom": 3, "magnetic_order_without_4f_moments": "none"}, "notes_on_the_results": {"notes": ["Two bands meet at the valence top, to within 5 meV."]}, "run_times": {"this_property": ["Our DFT code, r²SCAN+rVV10 single point with band energies, 6 runs (12 atoms, 30 k-points): from 12 s (bands at 53 k-points) to 36 s (bands at 289 k-points) on 16 vCPUs (Intel Xeon), summing to 2.6 min.", "BoltzTraP2, band interpolation and Boltzmann transport (12 atoms, 6 bands, 787 irreducible k-points): 37 s on 4 vCPUs (AMD EPYC).", "Together these used 44 vCPU-minutes."]}}